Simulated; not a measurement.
{"formula": "La5PtZn4", "space_group": "P4/mmm", "property": "plasma frequency and Fermi velocity", "method": {"name": "r²SCAN", "program": "The DFT code and BoltzTraP2 26.3.1", "known_error": "In our tests on 28 metals, its plasma frequencies missed the measured ones by 13% in the median and were mostly too high, most of all in the magnets Fe and FeSn, at 1.7 and 2.6 times the measured."}, "notes": ["BoltzTraP2 interpolated the bands from 1296 irreducible k-points. The sums over the Fermi surface are at 300 K, without spin–orbit coupling. The plasma frequency is Drude's, unscreened. All electrons are taken to have one mean free path λ, which isn't calculated. Correlations that make electrons heavier are left out.", "These are the figures of the magnetic order that is given, and can change much with that order."], "caution": "The crystal's structure or ground state is in some doubt; see the notes after the results.", "structure": {"cell": {"a": 3.747, "c": 18.58}, "sites": [["La", "1a", 0, 0, 0], ["La", "2g", 0, 0, 0.2019], ["La", "2g", 0, 0, 0.4072], ["Pt", "1d", 0.5, 0.5, 0.5], ["Zn", "2h", 0.5, 0.5, 0.1011], ["Zn", "2h", 0.5, 0.5, 0.2999]], "relaxed_in": "r²SCAN", "starting_structure": "a calculated one from the Alexandria database"}, "values": {"plasma_frequency_eV": 3.77, "rms_fermi_velocity_1e5_m_per_s": 4.32, "resistivity_times_mean_free_path_1e-16_ohm_m2": 16.6, "lowest_plasma_frequency_eV": 3.21, "highest_plasma_frequency_eV": 4.03, "resistivity_times_mean_free_path_along_best_axis_1e-16_ohm_m2": 14.7, "resistivity_times_mean_free_path_along_worst_axis_1e-16_ohm_m2": 22.4, "spin_polarisation_of_current_percent": -2}, "ground_state": {"method": "r²SCAN", "program": "dft", "energy_above_hull_meV_per_atom": 32, "magnetic_order": "ferrimagnetic", "kind_of_order_is_decided_in_this_method": false}, "notes_on_the_results": {"notes": ["The plasma frequency is 4.03 eV in the ab plane and 3.21 along c, with a root mean square of 3.77.", "The resistivity times λ is 14.7 × 10⁻¹⁶ Ω m² in the ab plane and 22.4 along c, with a harmonic mean of 16.6.", "The mean plasma frequency is 2.64 eV for the majority spin and 2.70 eV for the minority spin, which add in squares. In these sums the two spins have 0.39 and 0.37 states per eV and atom, with root-mean-square velocities of 4.25 and 4.40 × 10⁵ m/s. With one relaxation time, the current's spin polarisation is 2%, in favour of the minority spin.", "The remaining notes are on the crystal's structure and ground state.", "The magnetic order is undecided, since the lowest states are too close to rank with confidence. DFT often gives a metal weak moments that the real one lacks, so this one's may not be real."]}, "run_times": {"this_property": ["r²SCAN single point with band energies, 10 runs (10 atoms, 507 k-points, spin-polarised): from 23 s (bands at 45 k-points) to 64 s (bands at 648 k-points) on 16 vCPUs (AMD EPYC), summing to 8.0 min.", "BoltzTraP2, band interpolation and Boltzmann transport, 5 runs (10 atoms): from 6 s (18 bands, 45 irreducible k-points) to 26 s (20 bands, 1,296 irreducible k-points) on 4 vCPUs (AMD EPYC), summing to 64 s.", "Together these used 2.2 vCPU-hours."]}}